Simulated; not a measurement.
{"material": "amorphous Hf₀.₈Si₀.₂O₁.₇₁N₀.₁₉ on GaN", "family": "amorphous insulators on GaN and silicon carbide", "design": {"channel": "GaN", "host": "Hf", "guest": "Si", "share": 0.2, "nitrogen": 0.1}, "what": "one cell of amorphous Hf₀.₈Si₀.₂O₁.₇₁N₀.₁₉", "formula": "Hf28N6O61Si7", "method": "Quenched from the melt with the learned potential PET-MAD, which also gave the vibrations, and relaxed with its cell in r²SCAN (our DFT code). The gap with vibrations is from one snapshot, so its difference from the gap at rest is noisy. A gap is at Γ. It passes over one filled level for every 20 anions, and up to as many empty ones that are spread over fewer than ten atoms. The optical permittivity is from r²SCAN in VASP.", "check_against_measurements": {"summary": "Barriers for holes were compared with 18 photoemission values from three groups, mostly of simple oxides on GaN. A change of insulator within one group's values was 0.63 eV off, against 1.03 eV for predicting no change, but among the metal oxides alone it was hardly better than predicting no change. Barriers for electrons failed the same check (1.6 eV off, no better than no change), and oxynitrides, the interface's own dipole and the other properties are unchecked.", "properties": {"barrier for holes": {"bar": "missed, with an error in a change of 0.63 eV, where 0.5 was allowed and predicting no change gives 1.03", "least_change_taken_as_resolved": "0.65 eV"}}, "failed": {"barrier for electrons": "an error in a change of 1.63 eV, against a bar of 0.50 and 1.60 for predicting no change"}}, "known_limit": "Against 12 measured cases on GaN and SiC, ten of this method's conduction edges were within about 0.8 eV, as often high as low. MgO's was about 3 eV too low, and that of an oxide of Al and Ti 1.5 eV too high. So a change in the barrier for electrons between insulators was no better than predicting none.", "caveats": ["By our own rule, a cell is partly crystallised if its cations' strongest Bragg peak is over half a perfect crystal's. Glassy ones have 0.15 to 0.4 of it, and some lie between.", "The hybrid's gaps of these glasses can miss those of real films by about 2 eV either way. Silica's is 9.9 eV against a measured 8.9 (Afanas'ev and Stesmans, 2000), and MgO's barriers on GaN are 2.3 eV for holes and 0.1 for electrons, against a measured 1.2 and 2.8 (Supardan and colleagues, 2019)."], "quench_ps": 13.8, "partly_crystallised": false, "density_g_cm3": 7.642, "optical_permittivity_zz": 3.857, "gap_ev": {"r2scan": 4.293, "hse06": 5.268, "dielectric_dependent_pbe0": 6.105, "dielectric_dependent_pbe0_with_vibrations": 5.898}, "cations": {"Hf": {"anions_around": 6.036, "median_bond_angstrom": 2.111}, "Si": {"anions_around": 4.0, "median_bond_angstrom": 1.631}}, "largest_force_left_ev_angstrom": 0.025, "structure_from_learned_potential": {"lattice_angstrom": [[11.033, 0.0, 0.0], [0.0, 11.033, 0.0], [0.0, 0.0, 11.033]], "sites_fractional": [["O", 0.2964, 0.9587, 0.4491], ["O", 0.5816, 0.9415, 0.4282], ["O", 0.5398, 0.2434, 0.85], ["O", 0.4775, 0.9866, 0.8758], ["Hf", 0.8265, 0.4001, 0.0681], ["Si", 0.137, 0.6899, 0.8121], ["N", 0.8207, 0.2078, 0.1115], ["Hf", 0.8228, 0.8968, 0.8094], ["O", 0.1828, 0.3721, 0.4968], ["O", 0.9374, 0.3879, 0.2507], ["Hf", 0.8581, 0.1618, 0.9148], ["O", 0.0251, 0.1342, 0.394], ["Si", 0.3019, 0.8472, 0.3504], ["O", 0.9115, 0.3233, 0.5376], ["O", 0.148, 0.7797, 0.6985], ["Hf", 0.3881, 0.5712, 0.7591], ["Hf", 0.5945, 0.9241, 0.0093], ["Hf", 0.6091, 0.526, 0.5509], ["O", 0.3227, 0.2144, 0.6477], ["Hf", 0.9294, 0.9365, 0.3334], ["O", 0.2282, 0.8756, 0.223], ["Si", 0.8898, 0.6665, 0.1913], ["O", 0.5173, 0.0401, 0.6309], ["Hf", 0.2954, 0.2446, 0.0839], ["O", 0.8524, 0.1736, 0.7274], ["O", 0.6443, 0.4196, 0.0376], ["O", 0.7511, 0.5765, 0.8329], ["O", 0.2983, 0.5616, 0.5945], ["N", 0.8045, 0.6, 0.0801], ["N", 0.5023, 0.4405, 0.6835], ["Si", 0.7985, 0.264, 0.6252], ["N", 0.5258, 0.5875, 0.9029], ["O", 0.225, 0.7507, 0.432], ["Hf", 0.6128, 0.5971, 0.0799], ["N", 0.9858, 0.4669, 0.9937], ["O", 0.6263, 0.7817, 0.1311], ["O", 0.4212, 0.3254, 0.173], ["O", 0.7229, 0.3793, 0.6732], ["O", 0.2792, 0.1819, 0.9021], ["N", 0.9755, 0.999, 0.8748], ["Si", 0.2958, 0.9375, 0.1065], ["Hf", 0.6105, 0.7938, 0.3213], ["Hf", 0.1044, 0.46, 0.1612], ["Hf", 0.0122, 0.8935, 0.026], ["O", 0.0662, 0.5626, 0.7894], ["O", 0.012, 0.0195, 0.1665], ["O", 0.0357, 0.2227, 0.9404], ["Si", 0.7192, 0.1349, 0.205], ["O", 0.0672, 0.7361, 0.9343], ["Hf", 0.3412, 0.8648, 0.8547], ["Hf", 0.1187, 0.3952, 0.8708], ["O", 0.2629, 0.9913, 0.7515], ["O", 0.7888, 0.5887, 0.5506], ["O", 0.8147, 0.0728, 0.3026], ["O", 0.6508, 0.8042, 0.8659], ["O", 0.0056, 0.5986, 0.4838], ["O", 0.4074, 0.8603, 0.0438], ["O", 0.6273, 0.212, 0.2916], ["Hf", 0.5703, 0.1208, 0.4697], ["Hf", 0.9835, 0.19, 0.227], ["O", 0.5574, 0.5533, 0.2376], ["O", 0.1987, 0.9296, 0.9913], ["O", 0.4155, 0.8021, 0.7028], ["Hf", 0.1755, 0.9129, 0.5778], ["O", 0.5948, 0.6696, 0.6826], ["O", 0.2145, 0.5104, 0.2929], ["O", 0.4618, 0.4791, 0.4448], ["O", 0.3329, 0.0737, 0.1359], ["Hf", 0.4227, 0.1351, 0.7725], ["Si", 0.632, 0.6641, 0.8232], ["O", 0.6358, 0.0304, 0.145], ["O", 0.4326, 0.8084, 0.3029], ["O", 0.5799, 0.7062, 0.4735], ["O", 0.86, 0.8049, 0.9627], ["O", 0.0132, 0.8722, 0.4888], ["O", 0.7181, 0.1812, 0.5358], ["Hf", 0.6253, 0.3968, 0.8387], ["O", 0.2811, 0.4384, 0.7975], ["O", 0.0906, 0.2763, 0.7266], ["Hf", 0.1238, 0.1125, 0.812], ["O", 0.2754, 0.6851, 0.8657], ["Hf", 0.8769, 0.746, 0.5548], ["O", 0.742, 0.8716, 0.639], ["O", 0.0926, 0.0677, 0.6252], ["O", 0.9083, 0.7461, 0.7353], ["O", 0.914, 0.8163, 0.1902], ["O", 0.4551, 0.257, 0.446], ["Hf", 0.1832, 0.5733, 0.454], ["Hf", 0.8644, 0.4822, 0.4167], ["Hf", 0.0765, 0.2363, 0.5453], ["Hf", 0.9109, 0.6246, 0.9111], ["O", 0.7959, 0.8362, 0.401], ["Hf", 0.5285, 0.3805, 0.3056], ["O", 0.7292, 0.023, 0.9154], ["O", 0.1417, 0.2657, 0.1876], ["O", 0.2207, 0.4105, 0.0264], ["O", 0.6928, 0.4229, 0.4123], ["O", 0.0288, 0.6232, 0.1894], ["Hf", 0.5636, 0.8503, 0.6005], ["O", 0.7961, 0.3319, 0.8975], ["Hf", 0.3627, 0.3721, 0.5706], ["O", 0.8191, 0.6239, 0.3126]]}, "structure_after_r2scan": {"lattice_angstrom": [[11.127, -0.362, 0.064], [-0.362, 11.26, -0.218], [0.064, -0.218, 10.863]], "sites_fractional": [["O", 0.258, 0.9412, 0.4742], ["O", 0.5584, 0.9441, 0.4249], ["O", 0.5318, 0.251, 0.8459], ["O", 0.4758, 0.9875, 0.8711], ["Hf", 0.8221, 0.3959, 0.0896], ["Si", 0.1498, 0.6811, 0.8261], ["N", 0.8186, 0.2077, 0.1105], ["Hf", 0.8324, 0.8946, 0.7988], ["O", 0.1991, 0.356, 0.4902], ["O", 0.9358, 0.39, 0.2564], ["Hf", 0.8535, 0.167, 0.9123], ["O", 0.0243, 0.1242, 0.3851], ["Si", 0.2729, 0.8356, 0.3692], ["O", 0.9181, 0.3072, 0.5282], ["O", 0.1662, 0.7839, 0.7271], ["Hf", 0.4011, 0.5718, 0.7595], ["Hf", 0.5914, 0.9214, 0.9967], ["Hf", 0.6043, 0.543, 0.5301], ["O", 0.3279, 0.2103, 0.6468], ["Hf", 0.9185, 0.9496, 0.3112], ["O", 0.227, 0.8781, 0.2345], ["Si", 0.914, 0.6695, 0.2052], ["O", 0.5104, 0.0445, 0.6313], ["Hf", 0.2861, 0.2466, 0.0871], ["O", 0.8542, 0.1777, 0.7267], ["O", 0.6496, 0.4225, 0.1415], ["O", 0.7748, 0.5938, 0.8196], ["O", 0.3235, 0.5638, 0.5926], ["N", 0.8162, 0.602, 0.0964], ["N", 0.5151, 0.4419, 0.6689], ["Si", 0.8051, 0.2559, 0.619], ["N", 0.5562, 0.5633, 0.9091], ["O", 0.1845, 0.7355, 0.4394], ["Hf", 0.6291, 0.5984, 0.0967], ["N", 0.9836, 0.4572, 0.9982], ["O", 0.6148, 0.7825, 0.1159], ["O", 0.4187, 0.3295, 0.1694], ["O", 0.7438, 0.3722, 0.6721], ["O", 0.2747, 0.1877, 0.9054], ["N", 0.9769, 0.0043, 0.8728], ["Si", 0.2917, 0.9431, 0.117], ["Hf", 0.5801, 0.7918, 0.3063], ["Hf", 0.1072, 0.4607, 0.1625], ["Hf", 0.0141, 0.8972, 0.0171], ["O", 0.0709, 0.5583, 0.7929], ["O", 0.9973, 0.0305, 0.1515], ["O", 0.0316, 0.2287, 0.933], ["Si", 0.7168, 0.1326, 0.2031], ["O", 0.0737, 0.7275, 0.9457], ["Hf", 0.3305, 0.8692, 0.8508], ["Hf", 0.1213, 0.3943, 0.8689], ["O", 0.2592, 0.9986, 0.7628], ["O", 0.7913, 0.5972, 0.5554], ["O", 0.8125, 0.0895, 0.303], ["O", 0.6576, 0.7992, 0.8665], ["O", 0.033, 0.5329, 0.4991], ["O", 0.4036, 0.8757, 0.051], ["O", 0.6213, 0.2029, 0.2884], ["Hf", 0.5621, 0.1184, 0.4667], ["Hf", 0.9755, 0.197, 0.2288], ["O", 0.5734, 0.6131, 0.2658], ["O", 0.1971, 0.9258, 0.9992], ["O", 0.4177, 0.7987, 0.7082], ["Hf", 0.1157, 0.8868, 0.5832], ["O", 0.5876, 0.664, 0.6892], ["O", 0.2277, 0.5105, 0.2863], ["O", 0.4625, 0.472, 0.4278], ["O", 0.3178, 0.0828, 0.1447], ["Hf", 0.4142, 0.1317, 0.7736], ["Si", 0.6471, 0.6584, 0.8241], ["O", 0.637, 0.0225, 0.1416], ["O", 0.4022, 0.7855, 0.3398], ["O", 0.6116, 0.7264, 0.4792], ["O", 0.8736, 0.7958, 0.9378], ["O", 0.984, 0.8701, 0.4516], ["O", 0.7142, 0.1731, 0.5345], ["Hf", 0.6271, 0.3947, 0.8132], ["O", 0.2868, 0.4387, 0.7889], ["O", 0.0979, 0.274, 0.7198], ["Hf", 0.1218, 0.1155, 0.8062], ["O", 0.2876, 0.6779, 0.8746], ["Hf", 0.8218, 0.7702, 0.5134], ["O", 0.7255, 0.8835, 0.6364], ["O", 0.0836, 0.0598, 0.622], ["O", 0.9354, 0.8139, 0.6639], ["O", 0.9346, 0.8136, 0.1805], ["O", 0.4583, 0.2522, 0.4401], ["Hf", 0.2013, 0.5565, 0.4564], ["Hf", 0.8744, 0.4814, 0.4375], ["Hf", 0.0806, 0.2265, 0.5391], ["Hf", 0.9214, 0.6106, 0.9266], ["O", 0.7665, 0.8545, 0.3553], ["Hf", 0.5411, 0.3679, 0.2967], ["O", 0.7346, 0.0192, 0.9069], ["O", 0.1353, 0.2728, 0.1903], ["O", 0.2198, 0.4096, 0.0247], ["O", 0.6935, 0.4284, 0.41], ["O", 0.0454, 0.6231, 0.186], ["Hf", 0.5505, 0.8644, 0.6003], ["O", 0.7698, 0.333, 0.9188], ["Hf", 0.3712, 0.3616, 0.5653], ["O", 0.8678, 0.6425, 0.3449]]}, "run_times": ["r²SCAN and HSE06 on the channel's crystal in our DFT code (4 atoms): 11 s on 16 vCPUs (Intel Xeon).", "melt, quench and vibrations of the glass with PET-MAD, 6 runs (102 atoms): 1,653 to 2,771 s each on 4 vCPUs (AMD EPYC).", "r²SCAN relaxation of the glass in our DFT code, 6 runs (102 atoms): 158 to 763 s each on 16 vCPUs (AMD EPYC, Intel Xeon).", "levels of the glass in our DFT code, once with HSE06 and twice with dielectric-dependent PBE0, 6 runs (102 atoms): 410 to 1,127 s each on 16 vCPUs (AMD EPYC, Intel Xeon).", "melt and quench of the insulator on the channel with PET-MAD, 10 runs (287 atoms): 682 to 1,958 s each on 16 vCPUs (AMD EPYC, Intel Xeon).", "r²SCAN relaxation of the stack in our DFT code, 10 runs (377 atoms): 469 to 1,076 s each on 16 vCPUs (AMD EPYC, Intel Xeon)."]}